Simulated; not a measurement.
{"formula": "Ca5Mo2N7", "space_group": "P-1", "property": "band gap under pressure", "method": {"name": "r²SCAN, from cells of slightly less and more volume with the shape and atoms relaxed, at 0 K", "program": "dft", "known_error": "In our tests of r²SCAN on nine mostly stiff crystals without moments, the gap's dE/d ln V was on average 1.0 eV from the measured one and its dE/dP 7 meV per GPa, though a soft crystal's error per GPa can be many times that."}, "notes": ["The remaining notes are on the crystal's structure and ground state.", "The gap in r²SCAN is typically 20 to 30% too narrow, by our tests."], "caution": "Some of these results are doubtful; see the notes after them.", "values": {"gap_slope_with_pressure_meV_per_GPa": 0.4, "gap_slope_with_log_volume_eV": -0.04, "least_direct_gap_slope_with_log_volume_eV": 0.04, "hydrostatic_bulk_modulus_GPa": 82.4}, "structure": {"cell": {"a": 6.145, "b": 8.923, "c": 8.942, "alpha": 63.99, "beta": 84.44, "gamma": 88.69}, "sites": [["Ca", "2i", 0.0974, 0.2081, 0.4298], ["Ca", "2i", 0.2065, 0.4211, 0.6431], ["Ca", "2i", 0.2446, 0.0168, 0.043], ["Ca", "2i", 0.3291, 0.6003, 0.1837], ["Ca", "2i", 0.4027, 0.8483, 0.7467], ["Mo", "2i", 0.0846, 0.3509, 0.0253], ["Mo", "2i", 0.3756, 0.7874, 0.4211], ["N", "2i", 0.0129, 0.5497, 0.8165], ["N", "2i", 0.0916, 0.8197, 0.9591], ["N", "2i", 0.134, 0.6756, 0.4015], ["N", "2i", 0.2619, 0.9516, 0.4759], ["N", "2i", 0.3685, 0.291, 0.0296], ["N", "2i", 0.4569, 0.1226, 0.7834], ["N", "2i", 0.457, 0.3579, 0.4117]], "relaxed_in": "r²SCAN", "starting_structure": "a guess, made by putting other elements into another crystal's structure, and relaxing or resizing it with learned potentials"}, "ground_state": {"method": "r²SCAN", "program": "dft", "energy_above_hull_meV_per_atom": 11, "band_gap_eV": 1.48, "magnetic_order": "none"}, "notes_on_the_results": {"notes": ["With 2% less and more volume (steps of 0.02 in ln V), and the shape and atoms relaxed, the pressure changes by +1.71 and −1.58 GPa, which is a bulk modulus of 82.4 GPa. Each 1% of volume changes a by 0.31%, b by 0.34% and c by 0.29%, and the angles too.", "The r²SCAN gap changes by +1 meV when squeezed and by 0 meV when stretched, so dE/d ln V is −0.04 eV and dE/dP is 0.4 meV per GPa.", "The least direct gap changes by 0 meV when squeezed and by +1 meV when stretched, so its dE/d ln V is 0.04 eV and its dE/dP is −0.5 meV per GPa.", "A slope of under 1 eV in the volume is within the method's error, so even its sign is unsure."]}, "run_times": {"this_property": ["r²SCAN relaxation in a fixed cell, 9 runs (28 atoms, 96 k-points): from 33 s (3 steps) to 66 s (6 steps) on 16 vCPUs (AMD EPYC), summing to 8.0 min.", "r²SCAN single point with band energies, 3 runs (28 atoms): from 18 s (36 k-points, bands at 54 k-points) to 22 s (36 k-points, bands at 81 k-points) on 16 vCPUs (AMD EPYC), summing to 61 s.", "Together these used 2.4 vCPU-hours."]}}